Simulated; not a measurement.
{"formula": "GaAs", "space_group": "F-43m", "property": "point defect", "of": {"defect": "Hf on Ga's site"}, "method": {"name": "r²SCAN supercell at one k-point, searched from several starting structures in PBEsol, corrected for its size, and set against HSE06's band edges, with the energies of the states that are stable or nearly so from a larger supercell of 128 atoms", "program": "VASP 6.6.1, with our DFT code for the band edges and the permittivity, and pydefect 0.10.1 for the correction", "known_error": "Twenty donors' levels were 0.15 eV from measured ones on average, but the seven deeper than 0.1 eV were 0.4 off and the worst 1.4; formation energies were 0.5 eV off for Schottky and Frenkel pairs, nearly all in halides, and a like calculation of neutral oxygen vacancies was 0.8 eV off; those tests had no larger supercell."}, "notes": ["Where Hf has a partly filled d or f shell, its levels are less sure, since r²SCAN misplaces such a shell.", "Only the nearest neighbours are listed, so longer bonds may be left out.", "Spin–orbit coupling is left out, though it is strong in the 5d shell of Hf, so any level or spin that involves that shell is less sure."], "caution": "Some of these results are doubtful; see the notes after them.", "values": {"host_band_gap_eV": 1.35, "stable_charges": [1, 0], "transition_levels": [{"charges": "+1/0", "above_valence_band_eV": 1.25, "below_conduction_band_eV": 0.1}], "formation_energy_with_fermi_level_at_valence_band_top_eV": {"+1": 1.32, "0": 2.57, "-1": 4.42}, "formation_energy_with_fermi_level_in_mid_gap_eV": 2.0, "growth_for_these_energies": {"favours_the_defect": "most", "chemical_potentials_from_elements_at_0_K_eV": {"Hf": -2.08, "Ga": -0.68}, "in_equilibrium_with": ["solid HfAs from the Materials Project"]}, "unpaired_electrons": {"+1": 0, "0": 1}}, "structure": {"cell": {"a": 5.666}, "sites": [["Ga", "4a", 0, 0, 0], ["As", "4c", 0.25, 0.25, 0.25]], "relaxed_in": "r²SCAN", "starting_structure": "a measured one from the Crystallography Open Database"}, "ground_state": {"method": "r²SCAN", "program": "our DFT code", "energy_above_hull_meV_per_atom": 0, "magnetic_order": "none"}, "notes_on_the_results": {"notes": ["Charges from +1 to −3 were calculated, in a supercell of 54 atoms whose images lie 12.0 Å apart. There, at one mean-value k-point, away from Γ, VASP relaxed 21 defect structures with PBEsol, and then, with r²SCAN, the best at each charge that the defect held. A relaxation stops, often at its first step in the second functional, once it is predicted to gain under 4 meV more in the first or 8 meV in the second, and that gain is counted. One that runs out of steps may have up to 50 meV left. The size correction (after Kumagai and Oba) uses a static permittivity of 13.6.", "Aligned by the mean electrostatic potential, HSE06's valence-band top lies 0.16 eV below r²SCAN's, and its conduction-band bottom 0.25 eV above r²SCAN's, whose gap is 0.94 eV with the supercell's settings. Unless it is said below, a deep level stays put while those edges move, so its depth changes by that edge's shift.", "With r²SCAN, VASP also relaxed the states that are stable or nearly so in a larger supercell, of 128 atoms whose images lie 16.0 Å apart, and corrected them likewise. That changed their energies by −0.05 eV at +1 and −0.07 eV at 0. The results include those changes, while the structures and any other state's energy are the first cell's. Counting from the valence-band top, the first cell alone gave (+1/0) at 1.27 eV.", "No negative state was found to be stable in the gap (though the crossing (0/−1) lies only 0.49 eV inside the conduction band).", "At a charge of +1, it has 4 As at 2.57 Å, where Ga had 4 As at 2.45 Å. At a charge of 0, with one unpaired electron and 71% of the atoms' spin on one Hf, it has 4 As at 2.57 Å, where Ga had 4 As at 2.45 Å.", "With the Fermi level at the valence-band top, the formation energy is 6.39 eV at a charge of −2 and 8.48 eV at −3. By these runs those charges are never stable, and in a larger cell the defect may not keep them.", "The functionals r²SCAN, HSE06 and DD-RSH-CAM agree that this defect can turn positive (a donor level), and that it is stable at a charge of +1 and 0. A level counts here however deep it is, and needn't dope the crystal. The one level that can be compared is (+1/0): r²SCAN, HSE06 and DD-RSH-CAM put it 93%, 100% and 90% of the way up their gaps, and differ by 10% of the gap. In HSE06 it is taken as shallow, with a hydrogen-like model's depth. These results aren't independent: each hybrid starts from r²SCAN's structures and spins and tries no other charge, and r²SCAN takes HSE06's band edges.", "Across a series of dopants on Ga's site in this crystal, r²SCAN, HSE06 and DD-RSH-CAM mostly agree on the trend of the levels that all three give as values. Among 19 dopants, 142 pairs of those levels have the same charges and lie at least 5% of the gap apart in some functional, and all three put 128 of these pairs in the same order. That leaves out any level that one of them doesn't settle, on which they may agree less. On whether a dopant can turn positive, negative, both or neither anywhere in the gap, they agree for 26 of the 29 whose stable charges all three give.", "The remaining notes are on the crystal's structure and ground state.", "At its size, the gap in r²SCAN is typically 20 to 40% too narrow, by our tests, and can be under half the real one."]}, "run_times": {"this_property": ["Our DFT code, r²SCAN single point (2 atoms, 6×6×6 k-mesh): 3 s on 4 vCPUs (AMD EPYC).", "Our DFT code, HSE06 single point with band energies (2 atoms, 7×7×7 k-mesh, bands at 1 k-point): 8 s on 16 vCPUs (AMD EPYC).", "Our DFT code, r²SCAN single point with band energies (2 atoms, 7×7×7 k-mesh, bands at 4 k-points): 4 s on 4 vCPUs (AMD EPYC).", "Our DFT code, r²SCAN DFPT Γ-point phonons, permittivity and Born charges with their ground state (2 atoms, 8×8×8 k-mesh, further k-points of its own for the field's response): 16 s on 4 vCPUs (Intel Xeon).", "pydefect, finite-size charge corrections, 30 runs: 1 to 3 s each on 4 vCPUs (AMD EPYC), summing to 78 s.", "Its runs, timed or not, include those on the perfect crystal, and any on an element, but not those behind its hull of competing phases."]}}